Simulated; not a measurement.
{"formula": "B2Cl4", "space_group": "Pbca", "property": "Bader charges", "method": {"name": "r²SCAN+rVV10, with Bader's analysis of the density", "program": "our DFT code", "known_error": "In our tests on over 100 crystals, our DFT code's and VASP's mean charges of an element differed by 0.01 e in the median, and by about 0.3 e at most, in perchlorates, where our DFT code's match a calculation with all the electrons."}, "notes": ["A Bader charge is not an oxidation state: in a salt it's usually smaller, and in an alloy it also counts how the atoms share the space.", "Our own script averages the atoms' charges, and gives any maximum of the density on a bond between two like atoms of a non-metal or metalloid to those atoms.", "The remaining notes are on the crystal's structure and ground state.", "In a crystal of molecules, the gap in r²SCAN+rVV10 was typically 35 to 45% narrower than by G₀W₀ in our tests."], "structure": {"cell": {"a": 6.164, "b": 7.501, "c": 11.866}, "sites": [["B", "8c", 0.1145, 0.0582, 0.0161], ["Cl", "8c", 0.2303, 0.0487, 0.1497], ["Cl", "8c", 0.2406, 0.1887, 0.9118]], "relaxed_in": "r²SCAN+rVV10", "starting_structure": "a measured one from the Crystallography Open Database"}, "values": {"mean_charges_e": {"B": 1.41, "Cl": -0.7}, "mean_basin_volumes_Å3": {"B": 5.4, "Cl": 31.5}}, "ground_state": {"method": "r²SCAN+rVV10", "program": "our DFT code", "energy_above_hull_meV_per_atom": 107, "magnetic_order": "none"}, "run_times": {"this_property": ["Our DFT code, r²SCAN+rVV10 single point with Bader charges (24 atoms, 90 k-points): 15 s on 16 vCPUs (AMD EPYC)."]}}